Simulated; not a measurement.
{"reaction": "MoF5 + SiH4 → MoHF4 + SiH3F", "what": "Exchange of F in molybdenum pentafluoride with SiH4, giving the hydride and SiH3–F, in the gas", "about": "Each species is calculated as one uncharged molecule in vacuum, in its lowest form found, whatever its form in a real solid, liquid or vapour. Molecules are chosen to fill series, and some have never been made.", "series": ["Exchange of F in MF5 with SiH4, giving the hydride and SiH3–F, in the gas", "Exchange of X in MoX5 with SiH4, giving the hydride and SiH3–X, in the gas", "Exchange of F in MoF5 with a co-reactant, in the gas"], "method": {"program": "The DFT code, in Gaussian basis sets, with all electrons and scalar relativity (X2C).", "structures": "Shapes, conformers and spins were searched with the learned potential OrbMol-v2. The lowest few of each spin were then relaxed in PBE0-D3(BJ), which also gave the harmonic vibrations. That used x2c-TZVPPall on C and H, and the energies' basis on other atoms.", "energies": "Single points on those structures, each with a search for lower electronic states, in x2c-TZVPPall (quadruple zeta from K on) with added diffuse functions, and with no counterpoise correction. Open shells are unrestricted, and so is a singlet where that lowers it. Each species has the spin that is lowest in ωB97M-V, which is the main method. ωB97M(2) is a double hybrid. Its second-order term can fail badly for a partly filled d shell, above all in the first row.", "CCSD(T)": "On restricted Hartree–Fock orbitals, in x2c-TZVPPall, plus MP2's change on going to x2c-QZVPPall with added diffuse functions. Hf to Hg instead have cc-pwCVTZ-PP and cc-pwCVQZ-PP, with core potentials. The valence is correlated, with any shells just under it, and the rest is frozen. It isn't extrapolated to a complete basis.", "thermal_terms": "An ideal gas at 1 bar, of rigid rotors with PBE0-D3(BJ)'s unscaled harmonic vibrations. The entropy of modes under about 100 cm⁻¹ is damped by Grimme's formula. Only one conformer counts, so entropies and free energies of floppy molecules are rough. All the methods share these terms, and the spin–orbit shift.", "charges_and_bond_orders": "Intrinsic charges and spin populations come from the DFT code's own form of intrinsic atomic orbitals, and bond orders are Wiberg–Mayer indices in similar orbitals.", "spin_orbit_coupling": "Its shift is that of self-consistent two-component PBE0, in a triple-zeta basis with spin–orbit core potentials on heavy atoms. A light degenerate radical has its first-order lowering instead, and a free F, Cl or Br atom has its hydride's shift plus that lowering (an atom's from the DFT code's built-in PBE atom)."}, "check_against_measurements": "This reaction counts as unchecked, as the check had too few cases like it. On 30 measured exchange enthalpies (nearly all the mean, per ligand, of replacing all of a centre's halides, methyls or hydrides with HF or water), ωB97M-V is off by a mean of 5 kJ/mol (11%), and passes the marks that were set beforehand.", "check_of_the_search": "Of 139 random reactions that were searched again, with 2.5 times the effort and other random starts, 0 of 263 species and 2 of 32 saddles came out over 4 kJ/mol lower. The largest fall in a barrier was 41 kJ/mol (13%). The reaction enthalpies moved by a mean of 0.1 kJ/mol (0.04%). That leaves out 1 whose repeat hadn't ended.", "products_less_reactants": {"enthalpy_at_298_K_kJ_per_mol": {"ωB97M-V": -31.4, "PBE0-D3(BJ)": -22.4, "r²SCAN-D4": -13.5, "ωB97M(2)": -24.6, "CCSD(T)": -42.3}, "agreement": "The 5 values agree on its sign. They span 29 kJ/mol, or 92% of ωB97M-V's.", "its_parts_kJ_per_mol": {"ωB97M-V electronic energy": -33.5, "spin–orbit shift": 0.7, "PBE0-D3(BJ) zero-point energy": 3.8, "heating to 298 K": -2.5}, "PBE0-D3(BJ)_entropy_at_298_K_J_per_mol_K": 11, "ωB97M-V_Gibbs_energy_at_1_bar_kJ_per_mol": {"298 K": -35, "500 K": -38, "700 K": -41}, "D3(BJ)_dispersion's_part_of_PBE0's_value_kJ_per_mol": 0.3}, "barrier": {"path": "One step, in the reactant's spin, in which one molecule of silane passes a hydrogen to the centre and takes the ligand, through a four-membered ring. No other mechanism was searched, and one may be faster.", "search": "It's the lowest found in 16 tries with the learned potential OrbMol-v2, refined in PBE0-D3(BJ). It was followed downhill to both sides in PBE0-D3(BJ) too.", "check_against_measurements": "This kind of step is unchecked, as the check had no such case. A check on 9 measured activation energies (of β-hydride elimination from alkyls of B, Al and Ga, and of the decay of SiH4, Si2H6 and GeH4) missed its marks, as only 5 gave a saddle in PBE0. With ωB97M-V added for such saddles, 9 of the same cases give one, and ωB97M-V is off by a mean of 10 kJ/mol (6.3%), and most on Si2H6, whose saddle lies under its products. Its changes between like molecules are 83% off, and too few are clear for a verdict.", "from_the_separate_reactants_to_the_saddle_without_tunnelling": {"enthalpy_at_298_K_kJ_per_mol": {"ωB97M-V": 45.7, "PBE0-D3(BJ)": 44.4, "r²SCAN-D4": 41.1, "ωB97M(2)": 48.3, "CCSD(T)": 42.6}, "agreement": "The 5 values agree on its sign. They span 7 kJ/mol, or 16% of ωB97M-V's.", "its_parts_kJ_per_mol": {"ωB97M-V electronic energy": 39.9, "spin–orbit shift": 0.7, "PBE0-D3(BJ) zero-point energy": 9.8, "heating to 298 K": -4.7}, "PBE0-D3(BJ)_entropy_at_298_K_J_per_mol_K": -151, "ωB97M-V_Gibbs_energy_at_1_bar_kJ_per_mol": {"298 K": 91, "500 K": 121, "700 K": 152}, "D3(BJ)_dispersion's_part_of_PBE0's_value_kJ_per_mol": -11.1}, "saddle_in_PBE0-D3(BJ)": {"imaginary_wavenumber_cm⁻¹": 289, "breaking": [{"bond": "Si–H", "length_Å": 1.723, "order": 0.42}, {"bond": "Mo–F", "length_Å": 2.04, "order": 0.37}], "forming": [{"bond": "Mo–H", "length_Å": 1.828, "order": 0.41}, {"bond": "F–Si", "length_Å": 1.887, "order": 0.31}], "moving_hydrogen's_intrinsic_charge_e": -0.2, "centre's_intrinsic_charge_e": 2.02, "atoms_Å": "Mo 0.000 0.000 0.000; F -1.325 -1.131 -0.512; F 1.205 -0.983 -0.963; F 0.918 1.594 0.078; F -1.541 1.040 0.840; F 0.702 -0.371 1.660; Si -2.020 2.096 -0.649; H -0.798 1.050 -1.266; H -2.112 3.208 0.322; H -3.252 1.333 -0.909; H -1.627 2.792 -1.915"}}, "repeat_with_ωB97M-V's_structures": {"barrier": {"enthalpy_at_298_K_kJ_per_mol": {"ωB97M-V": 44.5, "PBE0-D3(BJ)": 44.0, "r²SCAN-D4": 41.2, "ωB97M(2)": 47.2}, "change_from_the_first_kJ_per_mol": {"ωB97M-V electronic energy": -0.3, "zero-point energy": -1.1}}}, "rates": {"method": "Transition-state theory for this one path, with no tunnelling or recrossing, for a free precursor molecule in 100 Pa of the co-reactant. It's capped where the step or its reverse would outrun the collisions of hard spheres 5 Å across. It's the forward rate alone, in the high-pressure limit, so a small molecule at a reactor's pressure can be far slower, and a surface far faster. The rates aren't checked against measurements, and an error of 10 kJ/mol changes one 8-fold at 300 °C. The methods share their entropies, whose error can be tenfold too, and isn't in the spread.", "200 °C": {"log10_of_the_rate_per_s": {"ωB97M-V": -2.9, "PBE0-D3(BJ)": -2.8, "r²SCAN-D4": -2.4, "ωB97M(2)": -3.2, "CCSD(T)": -2.6}, "spread_across_methods_in_powers_of_ten": 0.8, "in_ωB97M-V": {"set_by": "the saddle", "ΔH_kJ_per_mol": 46, "log10_of_the_prefactor_of_exp(−ΔH/RT)_per_s": 2.1}}, "300 °C": {"log10_of_the_rate_per_s": {"ωB97M-V": -2.0, "PBE0-D3(BJ)": -1.9, "r²SCAN-D4": -1.6, "ωB97M(2)": -2.2, "CCSD(T)": -1.7}, "spread_across_methods_in_powers_of_ten": 0.7, "in_ωB97M-V": {"set_by": "the saddle", "ΔH_kJ_per_mol": 46, "log10_of_the_prefactor_of_exp(−ΔH/RT)_per_s": 2.2}}, "400 °C": {"log10_of_the_rate_per_s": {"ωB97M-V": -1.3, "PBE0-D3(BJ)": -1.2, "r²SCAN-D4": -0.9, "ωB97M(2)": -1.5, "CCSD(T)": -1.1}, "spread_across_methods_in_powers_of_ten": 0.6, "in_ωB97M-V": {"set_by": "the saddle", "ΔH_kJ_per_mol": 47, "log10_of_the_prefactor_of_exp(−ΔH/RT)_per_s": 2.3}}}, "species": [{"species": "MoF5", "name": "molybdenum pentafluoride", "formula": "F5Mo", "spin": "doublet", "⟨S²⟩_in_ωB97M-V": 0.752, "starts_relaxed": {"by the learned potential": 16, "by DFT, until clearly higher": 6}, "in_PBE0-D3(BJ)": {"bonds_to_the_centre": [{"ligand": "F", "count": 2, "distances_Å": {"Mo–F": 1.809}, "bond_order": 0.88, "relaxed_force_constant_N_per_m": 308, "ligand's_intrinsic_charge_e": -0.41}, {"ligand": "F", "count": 2, "distances_Å": {"Mo–F": 1.863}, "bond_order": 0.75, "relaxed_force_constant_N_per_m": 431, "ligand's_intrinsic_charge_e": -0.48}, {"ligand": "F", "count": 1, "distances_Å": {"Mo–F": 1.789}, "bond_order": 0.9, "relaxed_force_constant_N_per_m": 513, "ligand's_intrinsic_charge_e": -0.38}], "angles_degrees": {"F–Mo–F": [89, 90, 91, 111, 124, 178]}, "centre's_charge_e": {"intrinsic": 2.16, "Bader": 2.9}, "centre's_intrinsic_spin_population": 0.84, "dipole_moment_D": 0.72, "highest_filled_level_eV": -8.03, "orbital_gap_eV": 3.21, "zero_point_energy_kJ_per_mol": 29.0, "entropy_at_298_K_J_per_mol_K": 363, "strongest_harmonic_infrared_bands_[cm⁻¹,km/mol]": [[218, 48], [236, 8], [660, 242], [703, 349], [776, 226]], "atoms_Å": "Mo 0.000 0.000 0.000; F -1.335 -0.711 -0.993; F 1.244 -0.888 -1.066; F 0.786 1.570 -0.342; F -1.269 0.837 1.077; F 0.437 -1.081 1.383"}}, {"species": "SiH4", "name": "silane", "formula": "H4Si", "smiles": "[SiH4]", "spin": "singlet"}, {"species": "MoHF4", "name": "tetrafluorohydridomolybdenum", "formula": "HF4Mo", "spin": "doublet", "⟨S²⟩_in_ωB97M-V": 0.753, "starts_relaxed": {"by the learned potential": 16, "by DFT, until clearly higher": 5}, "in_PBE0-D3(BJ)": {"bonds_to_the_centre": [{"ligand": "H", "count": 1, "distances_Å": {"Mo–H": 1.658}, "bond_order": 0.88, "relaxed_force_constant_N_per_m": 245, "ligand's_intrinsic_charge_e": -0.1}, {"ligand": "F", "count": 2, "distances_Å": {"Mo–F": 1.87}, "bond_order": 0.74, "relaxed_force_constant_N_per_m": 422, "ligand's_intrinsic_charge_e": -0.49}, {"ligand": "F", "count": 2, "distances_Å": {"Mo–F": 1.795}, "bond_order": 0.91, "relaxed_force_constant_N_per_m": 495, "ligand's_intrinsic_charge_e": -0.39}], "angles_degrees": {"F–Mo–F": [91, 137, 177], "F–Mo–H": [88, 112]}, "centre's_charge_e": {"intrinsic": 1.86, "Bader": 2.59}, "centre's_intrinsic_spin_population": 0.89, "dipole_moment_D": 0.35, "highest_filled_level_eV": -7.91, "orbital_gap_eV": 3.72, "zero_point_energy_kJ_per_mol": 42.7, "entropy_at_298_K_J_per_mol_K": 340, "strongest_harmonic_infrared_bands_[cm⁻¹,km/mol]": [[118, 28], [690, 331], [743, 34], [773, 258], [2048, 43]], "atoms_Å": "Mo 0.000 0.000 0.000; H -0.872 -0.498 -1.319; F -0.721 -1.441 0.949; F 1.627 -0.757 0.044; F 0.660 1.408 -1.039; F -0.930 1.156 1.012"}}, {"species": "SiH3F", "name": "fluorosilane", "formula": "H3FSi", "spin": "singlet", "starts_relaxed": {"by the learned potential": 16, "by DFT, until clearly higher": 3}, "in_PBE0-D3(BJ)": {"bonds_to_the_centre": [{"ligand": "H", "count": 3, "distances_Å": {"Si–H": 1.481}, "bond_order": 0.93, "relaxed_force_constant_N_per_m": 290, "ligand's_intrinsic_charge_e": -0.15}, {"ligand": "F", "count": 1, "distances_Å": {"Si–F": 1.601}, "bond_order": 0.66, "relaxed_force_constant_N_per_m": 518, "ligand's_intrinsic_charge_e": -0.57}], "angles_degrees": {"F–Si–H": [108], "H–Si–H": [111]}, "centre's_charge_e": {"intrinsic": 1.01, "Bader": 2.88}, "dipole_moment_D": 1.3, "highest_filled_level_eV": -9.79, "orbital_gap_eV": 9.32, "zero_point_energy_kJ_per_mol": 71.4, "entropy_at_298_K_J_per_mol_K": 239, "strongest_harmonic_infrared_bands_[cm⁻¹,km/mol]": [[717, 103], [871, 65], [954, 155], [979, 183], [2250, 287]], "atoms_Å": "Si 0.000 0.000 0.000; H 0.004 1.118 -0.970; H -0.949 0.270 1.104; H 1.362 -0.237 0.529; F -0.480 -1.324 -0.762"}}], "run_times": ["search over shapes, conformers and spins, with the learned potential OrbMol-v2, 4 runs (5 to 6 atoms): 10 to 22 s each on 4 vCPUs (AMD EPYC, Intel Xeon).", "PBE0-D3(BJ) relaxations and vibrations, in the DFT code, 4 runs (5 to 6 atoms): 10 to 1,062 s each on 4 vCPUs (AMD EPYC).", "single points in four functionals, with PBE0's charges and bond orders, in the DFT code, 6 runs (5 to 6 atoms): 12 to 215 s each on 4 vCPUs (AMD EPYC, Intel Xeon).", "PBE0 single points without and with spin–orbit coupling, in the DFT code, 5 runs (5 to 11 atoms): 2 to 73 s each on 4 vCPUs (AMD EPYC).", "CCSD(T) in a triple-zeta basis, and MP2 in a quadruple-zeta one, in the DFT code, 2 runs (6 atoms): 185 to 428 s each on 8 vCPUs (AMD EPYC).", "CCSD(T) in a triple-zeta basis, and MP2 in a quadruple-zeta one, in the DFT code, 2 runs (5 atoms): 4 to 5 s each on 4 vCPUs (AMD EPYC).", "search for the saddle point, with the learned potential OrbMol-v2 (11 atoms): 196 s on 4 vCPUs (AMD EPYC).", "PBE0-D3(BJ) saddle search and vibrations, in the DFT code (11 atoms): 690 s on 8 vCPUs (AMD EPYC).", "single points in four functionals, with PBE0's charges and bond orders, in the DFT code, 2 runs (11 atoms): 115 to 256 s each on 8 vCPUs (AMD EPYC).", "CCSD(T) in a triple-zeta basis, and MP2 in a quadruple-zeta one, in the DFT code, in which at least one calculation stopped for want of memory (11 atoms): 126 s on 16 vCPUs (AMD EPYC).", "CCSD(T) in a triple-zeta basis, and MP2 in a quadruple-zeta one, in the DFT code (11 atoms): 469 s on 32 vCPUs (AMD EPYC).", "ωB97M-V saddle search, relaxations and vibrations, in the DFT code (11 atoms): 3,199 s on 8 vCPUs (AMD EPYC)."]}